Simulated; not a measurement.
{"formula": "Fr2Pu3O8(TeO3)2", "space_group": "P-1", "property": "electric field gradients and quadrupole couplings", "method": {"name": "r²SCAN+U (U = 1 eV on Pu)", "program": "dft", "known_error": "In our tests on 74 crystals, none a known magnet or with a U, 83 quadrupole couplings lay typically 10% from the measured ones, but small ones can be far off, and in four salts with nearly degenerate d orbitals Fe's Mössbauer splittings were mostly 1.6 to 3 times too large."}, "notes": ["The gradients are for atoms at rest. Vzz is the tensor's principal value of largest size. A coupling is the size of eQVzz/h, for the isotope's tabulated quadrupole moment Q (Stone, IAEA, INDC(NDS)-0833, 2021). A site's number counts its element's sites in the structure's order.", "Spin–orbit coupling is left out, which can move the gradients at and beside Pu and Te. In our tests it moved some heavy elements' by next to nothing, and Bi's in Bi₂Se₃ by over half.", "We haven't compared a gradient at Fr with measurement, so the known error doesn't cover it.", "The gradients are those of the magnetic state, whose order, uneven filling of the orbitals or slight distortion can give a site a gradient or an asymmetry that the structure's symmetry forbids. Where it makes a site's atoms differ, the largest is given. An NQR line leaves out the hyperfine field of that order, which would split it.", "The remaining notes are on the crystal's structure and ground state.", "Nearly all the compounds of Fr from which the hull is built are copies of like elements' compounds, so a missing competing phase is likelier than usual.", "With spin–orbit coupling a gap in r²SCAN+U is usually too narrow, so it needn't be nearer the real one than the gap without.", "r²SCAN+U can choose the wrong magnetic order, or give one to a crystal that really has none."], "caution": "Some of these results are doubtful; see the notes after them.", "values": {"sites": {"Fr": {"Vzz_1e21_V_per_m2": -19.4, "asymmetry": 0.53}, "Pu1": {"Vzz_1e21_V_per_m2": null}, "Pu2": {"Vzz_1e21_V_per_m2": null}, "Te": {"Vzz_1e21_V_per_m2": -45.0, "asymmetry": 0.17}, "O1": {"Vzz_1e21_V_per_m2": 9.94, "asymmetry": 0.19, "Vzz_axis": "towards a neighbouring Te", "isotope": "17O", "quadrupole_coupling_size_MHz": 6.15, "highest_NQR_line_MHz": 1.83}, "O2": {"Vzz_1e21_V_per_m2": 4.22, "asymmetry": 0.49, "Vzz_axis": "towards a neighbouring Pu", "isotope": "17O", "quadrupole_coupling_size_MHz": 2.61, "highest_NQR_line_MHz": 0.752}, "O3": {"Vzz_1e21_V_per_m2": 10.6, "asymmetry": 0.24, "Vzz_axis": "towards a neighbouring Te", "isotope": "17O", "quadrupole_coupling_size_MHz": 6.58, "highest_NQR_line_MHz": 1.95}, "O4": {"Vzz_1e21_V_per_m2": -3.85, "asymmetry": 0.28, "Vzz_axis": "at 79° to its shortest bond (to Pu)", "isotope": "17O", "quadrupole_coupling_size_MHz": 2.38, "highest_NQR_line_MHz": 0.705}, "O5": {"Vzz_1e21_V_per_m2": 11.0, "asymmetry": 0.31, "Vzz_axis": "towards a neighbouring Te", "isotope": "17O", "quadrupole_coupling_size_MHz": 6.78, "highest_NQR_line_MHz": 2.0}, "O6": {"Vzz_1e21_V_per_m2": 4.28, "asymmetry": 0.14, "Vzz_axis": "towards a neighbouring Pu", "isotope": "17O", "quadrupole_coupling_size_MHz": 2.65, "highest_NQR_line_MHz": 0.791}, "O7": {"Vzz_1e21_V_per_m2": 3.91, "asymmetry": 0.04, "Vzz_axis": "towards a neighbouring Pu", "isotope": "17O", "quadrupole_coupling_size_MHz": 2.42, "highest_NQR_line_MHz": 0.725}}}, "structure": {"cell": {"a": 6.944, "b": 7.773, "c": 8.726, "alpha": 111.08, "beta": 99.03, "gamma": 99.74}, "sites": [["Fr", "2i", 0.2945, 0.6569, 0.2045], ["Pu", "1a", 0, 0, 0], ["Pu", "2i", 0.4003, 0.8132, 0.7818], ["Te", "2i", 0.1361, 0.3144, 0.4553], ["O", "2i", 0.0273, 0.7472, 0.7603], ["O", "2i", 0.0508, 0.1659, 0.9058], ["O", "2i", 0.2099, 0.5766, 0.5121], ["O", "2i", 0.3178, 0.9844, 0.0295], ["O", "2i", 0.3539, 0.2444, 0.3733], ["O", "2i", 0.363, -0.0147, 0.6998], ["O", "2i", 0.4256, 0.63, 0.8547]], "relaxed_in": "r²SCAN+U (U = 1 eV on Pu)", "starting_structure": "a guess, made by putting other elements into another crystal's structure, with its cell estimated from like compounds, by learned potentials and a fit to DFT's volumes"}, "ground_state": {"method": "r²SCAN+U", "program": "dft", "energy_above_hull_meV_per_atom": 66, "magnetic_order": "ferromagnetic", "kind_of_order_is_decided_in_this_method": false}, "notes_on_the_results": {"notes": ["In 10²¹ V/m², Vzz comes out as +126 (asymmetry 0.92) at Pu1 and +135 (asymmetry 0.19) at Pu2. That isn't given as a value, since the f shell may be partly filled, and this calculation can't be relied on for which of its orbitals are filled.", "By Löwdin's projections, O1's p orbital along the axis of Vzz holds 1.46 electrons, and the two across it 1.75 each on average; O3's p orbital along the axis of Vzz holds 1.47 electrons, and the two across it 1.77 each on average; O5's p orbital along the axis of Vzz holds 1.45 electrons, and the two across it 1.77 each on average. These counts move charge from anions to cations, so they compare only between sites with like neighbours, and to about 0.03 electron. In our tests such counts followed large changes of a gradient, but not always those of about 10%.", "Where the asymmetry is near 1, Vzz's sign and axis say little.", "The remaining notes are on the crystal's structure and ground state.", "The ground state's moments on plutonium are the spins alone, without the orbital moments that spin–orbit coupling brings. The real moments on plutonium, and their order, may be quite different, or they may vanish.", "The magnetic order is undecided, since the lowest states are too close to rank with confidence.", "The electrons with a U may settle in several states, and this is the lowest that a search found in this cell."]}, "run_times": {"this_property": ["r²SCAN+U single point with electric field gradients (21 atoms, 96 k-points, spin-polarised): 3.0 min on 16 vCPUs (Intel Xeon).", "r²SCAN+U single point (21 atoms, 96 k-points, spin-polarised): 3.5 min on 16 vCPUs (Intel Xeon).", "Together these used 1.7 vCPU-hours."]}}